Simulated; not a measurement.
{"material": "amorphous SiO₂/largely crystalline HfO₂ with an oxide layer of Gd", "family": "dipole layers between amorphous silica and largely crystalline hafnia", "design": {"dopant": "Gd", "codopant": null, "share": 50}, "added_cations_1e14_per_cm2": {"Gd": 7.26}, "method": "Learned potentials made this structure. NEP89 quenched the two films, and PET-MAD relaxed them, and then, with every mass set to 25 u, melted the middle of the stack at 5000 K, held it at 3200 K for 4.5 ps, cooled it to 1400 K in 9 ps and then to 100 K, and relaxed it. r²SCAN in VASP at 420 eV (PAW, Γ point, dipole correction) then relaxed it for up to 12 steps, towards 0.12 eV/Å. Atoms tagged 0 stayed where the potentials put them, and those tagged 2 moved as one body. A threshold shift is the vacuum step of a blank, which is the same stack with a layer of HfO₂, less this stack's. The learned potential is poor for open 4f shells, so it melted Y in place of Gd, and only the DFT relaxation tells the two apart. There Gd is trivalent, with its 4f electrons held in the core, so their levels are left out of the gap. Our DFT code has no PAW file of Eu, Gd or Yb with 4f in the core, so VASP calculated these cells. The undoped ones are our DFT code's.", "check_against_measurements": "This method missed its check: for six elements, differences between mean shifts were 0.32 V off, where 0.25 was allowed and predicting no change gives 0.44. That supports a large change's direction, and not its size. The other quantities are unchecked. Measured with Gd alone, in other stacks: about −0.35 V from a cap of unknown dose, though +0.11 V without the gate's silicon overlayer (Caraveo-Frescas et al., Applied Physics Letters, 2012).", "limits": "There is no silicon channel, gate metal or fixed charge, and the layer was put at the interface by hand. The potentials have no explicit long-range electrostatics. PET-MAD's energies favour large dipoles more than r²SCAN's do, so it probably exaggerates differences between layers. The slab's free faces can set its gap. The melt's height is fixed by an assumed volume for each oxide, which the added thickness mostly repeats.", "note": "This is one small glass. Its step scatters from glass to glass by 0.6 to 1.2 V, depending on the layer, so only the mean of many is a prediction. A state's shares are of its weight inside VASP's PAW spheres, and another division would give other shares.", "zero_of_the_shifts": "The blank only adds HfO₂ to HfO₂, which should shift nothing, yet its vacuum step lies 0.26 ± 0.05 V from that of the stack with no layer, for an unknown cause. So the zero of these shifts is unsure by about that much, and those from the blank were mostly more negative than the measured ones.", "threshold_shift_of_all_cells_V": {"mean": -0.396, "standard_error": 0.07, "cells": 127, "mean_from_the_stack_with_no_layer": -0.132}, "r2SCAN": {"vacuum_step_hafnia_less_silica_eV": -1.314, "slab_gap_eV": 4.215, "highest_filled_state_shares": {"O": 0.95, "Si": 0.0, "Hf": 0.01, "Gd": 0.04}, "lowest_empty_state_shares": {"O": 0.15, "Si": 0.0, "Hf": 0.85, "Gd": 0.0}, "threshold_shift_V": -0.508, "largest_force_left_eV_per_angstrom": 0.249, "dopants": {"Gd": {"effective_coordination_number": 5.02, "oxygen_bond_angstrom": 2.281, "share_of_its_oxygens_on_Si": 0.5, "share_of_its_oxygens_on_Hf": 0.46}}, "Si_O_Si_bridges": 42, "oxygens_on_one_Si": 12, "O_O_bonds": 0}, "structure_from_the_learned_potentials": {"cell_angstrom": [10.5, 10.5, 29.0], "elements": "O O Si O O O O O O Si Si Si Si O O Si O Si O O O Si Si O O Si O O Si O O O O Si O Si Si O O Si O O O O O O O O Si O O O Si O O O O Si Si Si Si O Si Si O O O O O Si O O Hf O O Hf O Hf Hf O O O Hf Hf O O Hf O Hf O Hf O O O Hf O Hf O O O O O Hf O O O O O O O O O O O O O O O O Hf O O Hf Hf O O O Hf O O Hf Hf O O O Hf O O Hf Hf O Hf Hf Hf O Gd Gd O O O O O O Gd Gd Gd O Gd O O Gd Gd O O", "tags": "11001001010010001110111011101010100111100110100101100101011000010011101021212121212121112222221211111221222211121111211111121122221122221221212211111111111111111111", "positions_angstrom": [[0.16, 3.094, 12.877], [4.473, 8.777, 9.816], [0.344, 5.976, 6.172], [9.718, 9.804, 5.361], [4.169, 1.891, 9.911], [4.152, 6.838, 7.859], [7.251, 0.693, 5.245], [9.316, 4.569, 11.333], [0.529, 8.757, 7.48], [7.687, 1.444, 10.37], [0.458, 9.596, 8.852], [3.5, 6.407, 6.432], [5.406, 5.319, 11.893], [6.832, 5.11, 6.722], [0.654, 3.058, 7.904], [5.507, 4.121, 6.591], [7.102, 0.067, 9.687], [9.874, 8.02, 11.071], [7.947, 5.503, 9.17], [6.113, 8.684, 7.865], [1.173, 2.263, 10.452], [5.168, 3.121, 9.675], [8.179, 5.62, 10.775], [4.323, 5.068, 5.975], [2.169, 6.383, 13.344], [10.305, 9.27, 13.905], [1.843, 4.635, 11.433], [5.189, 3.599, 8.099], [0.184, 2.04, 9.157], [5.562, 2.706, 5.719], [7.002, 5.116, 11.761], [8.28, 10.356, 7.448], [7.678, 1.142, 12.007], [6.818, 10.139, 8.132], [4.544, 0.043, 5.329], [1.473, 3.133, 11.81], [1.829, 6.248, 11.799], [4.187, 9.324, 12.185], [9.747, 8.905, 9.709], [5.759, 1.071, 5.882], [3.595, 9.379, 7.479], [5.325, 6.915, 11.531], [6.716, 2.682, 10.028], [9.48, 6.137, 7.102], [5.552, 2.267, 13.049], [8.721, 3.647, 7.453], [3.735, 7.748, 5.47], [1.721, 9.573, 9.895], [0.486, 8.895, 5.845], [9.179, 1.876, 9.793], [8.479, 7.171, 11.163], [1.92, 6.02, 6.65], [4.563, 8.34, 8.283], [8.131, 3.258, 13.519], [1.916, 9.595, 5.401], [4.787, 4.361, 10.716], [0.292, 7.362, 5.276], [4.197, 8.005, 11.222], [7.107, 1.995, 13.351], [8.717, 0.44, 5.977], [3.476, 9.358, 5.851], [0.119, 4.393, 5.694], [10.071, 3.192, 6.688], [9.343, 4.156, 12.917], [9.642, 1.796, 5.975], [0.574, 0.648, 8.476], [0.796, 8.235, 14.687], [2.512, 2.193, 12.628], [4.853, 5.093, 13.425], [8.234, 5.179, 7.589], [10.147, 9.021, 12.296], [5.866, 0.78, 7.478], [6.625, 5.817, 22.228], [9.624, 5.399, 13.896], [4.876, 6.93, 21.937], [6.784, 6.811, 18.366], [6.624, 4.444, 23.7], [4.885, 4.418, 19.648], [1.377, 3.153, 23.328], [1.078, 7.873, 18.807], [3.127, 4.444, 23.699], [6.639, 0.412, 20.172], [8.376, 8.404, 23.324], [1.004, 2.066, 14.696], [1.378, 9.659, 21.741], [1.35, 2.454, 18.147], [8.254, 4.032, 19.555], [6.629, 6.849, 16.39], [3.125, 5.817, 22.226], [3.125, 9.694, 23.7], [10.126, 0.57, 22.224], [10.126, 4.447, 23.701], [3.126, 2.003, 23.755], [6.626, 7.253, 23.753], [1.611, 9.697, 19.472], [1.377, 4.408, 21.744], [10.08, 6.556, 18.331], [10.176, 5.452, 20.08], [8.672, 7.919, 18.826], [2.885, 7.128, 16.372], [9.927, 6.611, 16.382], [8.374, 4.408, 21.745], [8.376, 3.153, 23.328], [3.472, 8.509, 19.262], [10.126, 2.005, 23.752], [3.125, 7.253, 23.751], [4.876, 1.682, 21.938], [10.126, 7.256, 23.752], [6.376, 3.182, 19.19], [3.102, 0.446, 20.132], [4.83, 5.952, 18.262], [8.374, 9.658, 21.74], [2.731, 1.319, 15.501], [10.196, 0.067, 19.764], [4.855, 0.639, 17.962], [2.002, 10.409, 17.646], [8.375, 6.933, 21.937], [3.005, 5.554, 20.109], [6.656, 5.619, 20.132], [3.237, 1.814, 17.515], [1.942, 3.858, 14.967], [3.41, 3.193, 19.123], [9.93, 1.67, 18.05], [6.625, 0.568, 22.228], [8.301, 5.457, 18.183], [8.28, 0.328, 17.899], [10.125, 9.696, 23.694], [1.377, 8.403, 23.324], [4.875, 9.655, 21.743], [1.377, 1.685, 21.937], [8.187, 9.724, 19.518], [1.363, 3.989, 19.56], [4.877, 4.406, 21.742], [6.627, 2.003, 23.754], [6.626, 9.694, 23.699], [4.876, 8.401, 23.326], [1.368, 5.335, 18.021], [8.376, 1.684, 21.936], [3.125, 0.568, 22.228], [2.897, 6.782, 18.391], [1.375, 6.933, 21.936], [4.882, 9.974, 19.6], [10.125, 5.819, 22.228], [4.877, 3.152, 23.326], [6.48, 7.67, 13.879], [6.646, 1.826, 17.137], [6.048, 9.687, 13.711], [8.81, 9.107, 14.49], [8.438, 2.925, 17.786], [10.022, 2.941, 19.756], [0.715, 0.126, 14.067], [10.236, 1.865, 16.087], [7.046, 1.089, 14.72], [1.163, 5.958, 15.198], [2.388, 9.488, 15.603], [4.017, 3.13, 14.31], [2.91, 7.091, 10.958], [8.319, 7.038, 14.901], [4.448, 9.1, 15.026], [6.314, 8.632, 19.081], [4.853, 6.933, 15.052], [3.033, 0.422, 10.869], [0.459, 6.826, 11.157], [4.707, 2.846, 16.437]]}, "structure_after_r2SCAN": {"cell_angstrom": [10.5, 10.5, 29.0], "elements": "O O Si O O O O O O Si Si Si Si O O Si O Si O O O Si Si O O Si O O Si O O O O Si O Si Si O O Si O O O O O O O O Si O O O Si O O O O Si Si Si Si O Si Si O O O O O Si O O Hf O O Hf O Hf Hf O O O Hf Hf O O Hf O Hf O Hf O O O Hf O Hf O O O O O Hf O O O O O O O O O O O O O O O O Hf O O Hf Hf O O O Hf O O Hf Hf O O O Hf O O Hf Hf O Hf Hf Hf O Gd Gd O O O O O O Gd Gd Gd O Gd O O Gd Gd O O", "tags": "11001001010010001110111011101010100111100110100101100101011000010011101021212121212121112222221211111221222211121111211111121122221122221221212211111111111111111111", "positions_angstrom": [[0.082, 3.011, 12.752], [4.482, 8.771, 9.815], [0.344, 5.976, 6.172], [9.718, 9.804, 5.361], [4.176, 1.811, 9.834], [4.152, 6.838, 7.859], [7.251, 0.693, 5.245], [9.241, 4.524, 11.208], [0.529, 8.757, 7.48], [7.695, 1.433, 10.333], [0.458, 9.596, 8.852], [3.5, 6.407, 6.432], [5.328, 5.245, 11.828], [6.832, 5.11, 6.722], [0.654, 3.058, 7.904], [5.507, 4.121, 6.591], [7.096, 0.049, 9.687], [9.776, 8.018, 10.959], [7.876, 5.528, 9.125], [6.113, 8.684, 7.865], [1.175, 2.3, 10.393], [5.152, 3.059, 9.639], [8.107, 5.603, 10.716], [4.323, 5.068, 5.975], [2.243, 6.567, 13.207], [10.146, 9.363, 13.711], [1.767, 4.665, 11.461], [5.189, 3.599, 8.099], [0.176, 2.041, 9.133], [5.562, 2.706, 5.719], [6.927, 5.112, 11.687], [8.28, 10.356, 7.448], [7.726, 1.126, 11.96], [6.818, 10.139, 8.132], [4.544, 0.043, 5.329], [1.436, 3.141, 11.758], [1.782, 6.298, 11.699], [4.037, 9.24, 12.166], [9.687, 8.881, 9.593], [5.759, 1.071, 5.882], [3.595, 9.379, 7.479], [5.142, 6.831, 11.52], [6.709, 2.662, 10.006], [9.48, 6.137, 7.102], [5.509, 2.166, 12.843], [8.721, 3.647, 7.453], [3.735, 7.748, 5.47], [1.672, 9.539, 9.926], [0.486, 8.895, 5.845], [9.174, 1.867, 9.755], [8.398, 7.154, 11.102], [1.92, 6.02, 6.65], [4.563, 8.34, 8.283], [8.047, 3.282, 13.407], [1.916, 9.595, 5.401], [4.715, 4.28, 10.67], [0.292, 7.362, 5.276], [4.069, 7.957, 11.158], [7.062, 1.993, 13.231], [8.717, 0.44, 5.977], [3.476, 9.358, 5.851], [0.119, 4.393, 5.694], [10.071, 3.192, 6.688], [9.301, 4.102, 12.785], [9.642, 1.796, 5.975], [0.574, 0.648, 8.476], [0.482, 8.202, 14.496], [2.475, 2.178, 12.55], [4.824, 4.978, 13.36], [8.234, 5.179, 7.589], [9.954, 9.088, 12.125], [5.866, 0.78, 7.478], [6.598, 5.564, 21.852], [9.657, 5.358, 13.706], [4.849, 6.678, 21.561], [6.79, 6.578, 18.057], [6.597, 4.191, 23.324], [4.85, 4.199, 19.266], [1.351, 2.9, 22.952], [1.04, 7.64, 18.551], [3.1, 4.191, 23.323], [6.605, 0.176, 19.798], [8.35, 8.151, 22.948], [0.993, 1.978, 14.529], [1.352, 9.406, 21.365], [1.306, 2.323, 17.756], [8.25, 3.783, 19.224], [6.718, 6.696, 16.107], [3.098, 5.564, 21.85], [3.099, 9.441, 23.324], [10.099, 0.318, 21.848], [10.099, 4.194, 23.325], [3.1, 1.75, 23.379], [6.6, 7.0, 23.377], [1.567, 9.454, 19.168], [1.351, 4.155, 21.368], [10.046, 6.345, 18.077], [10.154, 5.187, 19.756], [8.624, 7.654, 18.61], [2.821, 7.071, 16.11], [9.892, 6.503, 16.171], [8.348, 4.156, 21.369], [8.35, 2.9, 22.952], [3.42, 8.288, 18.958], [10.099, 1.752, 23.376], [3.098, 7.0, 23.374], [4.849, 1.429, 21.562], [10.099, 7.003, 23.376], [6.35, 2.969, 18.893], [3.074, 0.223, 19.756], [4.797, 5.755, 17.88], [8.348, 9.405, 21.364], [2.693, 1.205, 15.311], [10.162, -0.157, 19.473], [4.785, 0.341, 17.626], [1.85, 10.22, 17.357], [8.349, 6.68, 21.56], [2.999, 5.346, 19.753], [6.593, 5.39, 19.779], [3.191, 1.582, 17.346], [1.896, 3.776, 14.74], [3.333, 2.944, 18.94], [9.932, 1.415, 17.76], [6.599, 0.315, 21.851], [8.294, 5.213, 17.874], [8.316, 0.054, 17.566], [10.098, 9.444, 23.318], [1.35, 8.15, 22.948], [4.849, 9.402, 21.367], [1.351, 1.432, 21.561], [8.151, 9.486, 19.181], [1.329, 3.776, 19.214], [4.85, 4.153, 21.366], [6.6, 1.75, 23.378], [6.6, 9.441, 23.323], [4.85, 8.148, 22.95], [1.343, 5.156, 17.686], [8.349, 1.431, 21.56], [3.099, 0.315, 21.852], [2.859, 6.584, 18.081], [1.349, 6.68, 21.559], [4.856, 9.705, 19.249], [10.098, 5.566, 21.852], [4.85, 2.899, 22.95], [6.49, 7.627, 13.654], [6.617, 1.577, 16.906], [6.075, 9.662, 13.543], [8.626, 9.313, 14.278], [8.438, 2.661, 17.524], [10.029, 2.697, 19.446], [0.732, 0.089, 13.77], [10.153, 1.617, 15.8], [6.962, 1.142, 14.626], [1.138, 5.86, 15.001], [2.344, 9.35, 15.289], [4.012, 3.018, 14.24], [2.807, 7.062, 10.719], [8.401, 7.1, 14.637], [4.493, 9.047, 14.895], [6.29, 8.418, 18.685], [4.878, 6.848, 14.857], [3.0, 0.421, 10.895], [0.371, 6.846, 11.134], [4.615, 2.705, 16.376]]}, "run_times": ["melt and quench of 2 cells with the learned potential PET-MAD, 64 runs (164 atoms): 2,354 to 4,982 s each on 4 vCPUs (AMD EPYC, Intel Xeon).", "r²SCAN relaxation in VASP, 128 runs (164 atoms): 1,077 to 14,718 s each on 16 vCPUs (AMD EPYC, Intel Xeon).", "HSE06 single point in VASP, 4 runs (164 atoms): 1,086 to 1,858 s each on 16 vCPUs (AMD EPYC)."]}